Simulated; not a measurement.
{"material": "Hf0.5Zr0.5O2 with Ti on 25% of the cation sites, stress-free", "wanted": "its permittivity, stiffness and piezoelectric constants", "series": ["Hf0.5Zr0.5O2 with n Ti on cation sites, in a cell of 32 formula units, stress-free: the number n changes", "Hf0.5Zr0.5O2 with 8 X on cation sites, in a cell of 32 formula units, stress-free: the element X changes", "Fluorite oxides with 8 Ti on cation sites, in a cell of 32 formula units, stress-free: the host changes"], "method": "Plane-wave PAW DFT in our DFT code, at 0 K, in a neutral periodic cell of 32 formula units, Hf12Zr12Ti8O64, with a smooth cutoff centred at 570 eV (510 in HSE06). Structures were searched with the learned potential PET-MAD, and relaxed on the forces of r²SCAN+rVV10. The cations are in one fixed quasi-random arrangement. The search for the tetragonal phase leans against forms in which Hf and Zr lose their eighth bond, so such a form can lie lower. The cell's edges are relaxed and its angles held, but for the monoclinic one. Values in r²SCAN, PBEsol, LDA and HSE06 are each relaxed again in that functional, on its own lattice. Gaps are between the last filled and the first empty level on four k-points that include Γ, after a search for lower electronic states. Optical permittivities and Born charges are by perturbation theory, on k-points that our DFT code refines. The ions' harmonic response, the stiffness and the Berry phases are by finite differences on the k-point (¼, ¼, ¼), and in HSE06 on those four points.", "definitions": "Permittivities are relative and at fixed strain, stiffnesses are at fixed field, and piezoelectric constants are the proper ones. All are those of one domain, with no part from moving walls, hopping defects or a change of phase. Axes 1, 2 and 3 are x, y and z, which lie along or near each cell's a, b and c. In the polar phase a is the long axis, and c points along the polarisation as counted from the fluorite structure. The tetragonal phase has a cell like the fluorite's, and its fourfold axis is that of its largest shift, which is usually a. d33f is along c, with the plane across it clamped. A mean is a third of the trace. The effective polar frequency is that at which one vibration with all the Born charges' strength would give the ions' part of the permittivity. The shifts are means along axis 3, for a field or a strain along it, and linearity is tested only there. Coordinations are Hoppe's effective ones.", "known_errors": ["Mean errors of r²SCAN+rVV10 against measurements at room temperature, with marks that were set beforehand: monoclinic and polar fluorites' static permittivity, 17% on 4 values (mark 25%); bulk yttria-stabilised zirconia's static permittivity, 21% on 4 values (mark 20%) and 44% on 1 change with doping, which misses; doped tetragonal and cubic films' static permittivity, 41% on 6 values (mark 25%), which misses; yttria-stabilised zirconia's optical permittivity, 9% on 1 value (mark 10%).", "For HfO2 and its alloys alone, the sizes were off by these amounts: static permittivity −31 to +145% (8 values).", "For ZrO2 and its alloys alone, the sizes were off by these amounts: static permittivity −11 to +27% (6 values); optical permittivity +9% (1 value).", "Laboratories differ by up to about half on these permittivities. Stiffnesses, piezoelectric constants, strained films and uncompensated vacancies weren't checked against measurements.", "Against denser k-meshes, in one or two doped cells, the semilocal permittivities, stiffnesses and e33 moved by 0.2% at most, and the shears' e by under 2%, but the one k-point splits tetragonal HfO2's two equal principal values by up to 6%.", "In 16 polar cells VASP, along our DFT code's patterns of shifts, differed on average by 2.9% in the ions' part of ε33, 3.7% in e33 and 0.6% in C33.", "In 3 doped hafnias, the standard deviation between two or three quasi-random arrangements was 0 to 2% in the monoclinic phase's mean static permittivity, 1 to 5% in the polar one's, 18 to 39% in the tetragonal one's and 7 to 43% in e33.", "In 5 doped zirconias, the standard deviation between two or three quasi-random arrangements was 0 to 1% in the monoclinic phase's mean static permittivity, 1 to 10% in the polar one's, 2 to 7% in the tetragonal one's and 3 to 32% in e33."], "phases": {"polar orthorhombic (Pca2₁)": {"mean_static_permittivity": {"r²SCAN+rVV10": 33.0, "PBEsol": 33.9, "LDA": 30.2}, "static_permittivity_11_22_33": {"r²SCAN+rVV10": [25.6, 37.8, 35.5], "PBEsol": [27.7, 39.4, 34.4], "LDA": [26.7, 34.7, 29.4]}, "mean_optical_permittivity": {"r²SCAN+rVV10": 5.39, "PBEsol": 5.91, "LDA": 5.95}, "e33_C_per_m2": {"r²SCAN+rVV10": -2.65, "PBEsol": -2.16, "LDA": -1.88}, "e31_C_per_m2": {"r²SCAN+rVV10": -5.0, "PBEsol": -4.1, "LDA": -2.63}, "e32_C_per_m2": {"r²SCAN+rVV10": -3.22, "PBEsol": -2.75, "LDA": -2.19}, "e15_C_per_m2": {"r²SCAN+rVV10": -1.02, "PBEsol": -0.92, "LDA": -0.55}, "e24_C_per_m2": {"r²SCAN+rVV10": 0.71, "PBEsol": 0.88, "LDA": 0.98}, "d33_pm_per_V": {"r²SCAN+rVV10": -4.6, "PBEsol": -2.9, "LDA": -2.6}, "d31_pm_per_V": {"r²SCAN+rVV10": -23.8, "PBEsol": -15.5, "LDA": -5.8}, "d32_pm_per_V": {"r²SCAN+rVV10": -4.1, "PBEsol": -3.4, "LDA": -2.8}, "d15_pm_per_V": {"r²SCAN+rVV10": -19.3, "PBEsol": -15.7, "LDA": -6.7}, "d24_pm_per_V": {"r²SCAN+rVV10": 8.2, "PBEsol": 11.5, "LDA": 11.9}, "d33f_pm_per_V": {"r²SCAN+rVV10": -7.66, "PBEsol": -6.25, "LDA": -5.02}, "C11_C22_C33_GPa": {"r²SCAN+rVV10": [210, 361, 358], "PBEsol": [243, 354, 350], "LDA": [349, 390, 376]}, "C23_C13_C12_GPa": {"r²SCAN+rVV10": [100, 33, 63], "PBEsol": [106, 54, 82], "LDA": [125, 98, 134]}, "C44_C55_C66_GPa": {"r²SCAN+rVV10": [81, 58, 111], "PBEsol": [75, 60, 108], "LDA": [82, 82, 126]}, "Hill_bulk_and_shear_moduli_GPa": {"r²SCAN+rVV10": [137, 93], "PBEsol": [155, 91], "LDA": [202, 106]}, "gap_eV": {"r²SCAN+rVV10": 3.11, "PBEsol": 2.72, "LDA": 2.7}, "lattice_constants_A": {"r²SCAN+rVV10": [5.222, 4.955, 5.003], "PBEsol": [5.206, 4.951, 4.995], "LDA": [5.143, 4.911, 4.949]}, "no_value": {"r²SCAN": "It relaxed to a structure nearer to the Pbcn phase. It ended 0.10 Å rms from the pure Pbcn phase, with 0 atoms over 0.7 Å from its sites, and 1% of the way to the monoclinic phase.", "HSE06": "It relaxed to a structure nearer to the Pbcn phase. It ended 0.10 Å rms from the pure Pbcn phase, with 0 atoms over 0.7 Å from its sites, and 1% of the way to the monoclinic phase."}, "what_explains_them_in_r²SCAN+rVV10": {"volume_per_cation_site_A3": 32.36, "density_g_per_cm3": 7.445, "by_element": {"Ti": {"coordination": 5.9, "bond_A": 2.008, "bader_charge_e": 2.35, "mean_born_charge_e": 5.32, "shift_against_O_pm_per_MV_per_cm": 1.48, "shift_against_O_pm_per_percent_of_strain": -2.03}, "Hf": {"coordination": 6.7, "bond_A": 2.12, "bader_charge_e": 2.73, "mean_born_charge_e": 5.35, "shift_against_O_pm_per_MV_per_cm": 1.06, "shift_against_O_pm_per_percent_of_strain": -1.49}, "Zr": {"coordination": 6.6, "bond_A": 2.132, "bader_charge_e": 2.69, "mean_born_charge_e": 5.42, "shift_against_O_pm_per_MV_per_cm": 1.05, "shift_against_O_pm_per_percent_of_strain": -1.47}, "O": {"coordination": 3.2, "bond_A": 2.091, "bader_charge_e": -1.31, "mean_born_charge_e": -2.68}}, "largest_shear_stress_that_the_held_shape_leaves_GPa": 0.3, "anions'_mean_polar_shift_A": 0.263, "effective_polar_frequency_per_cm": 270, "ions'_part_of_the_permittivity_33": {"linear": 30.2, "between fields of ±1 MV/cm": 30.3}, "with_the_ions_clamped": {"e33_C_per_m2": 0.68, "C33_GPa": 446}, "ions'_part_of_e33_C_per_m2": {"linear": -3.33, "between strains of ±0.5%": -3.35}}}, "tetragonal (P4₂/nmc)": {"not_found": "It distorted past our own limits for counting it as that phase. It ended 0.33 Å rms from the pure tetragonal phase, with 2 atoms over 0.7 Å from its sites, and 35% of the way to the polar phase."}, "monoclinic (P2₁/c)": {"mean_static_permittivity": {"r²SCAN+rVV10": 22.8, "r²SCAN": 23.4, "PBEsol": 23.4, "LDA": 22.2, "HSE06": 23.2}, "static_permittivity's_principal_values": {"r²SCAN+rVV10": [17.1, 23.8, 27.5], "r²SCAN": [17.4, 23.7, 29.0], "PBEsol": [17.9, 24.1, 28.1], "LDA": [17.0, 23.4, 26.3], "HSE06": [17.4, 22.4, 29.8]}, "mean_optical_permittivity": {"r²SCAN+rVV10": 5.2, "r²SCAN": 5.14, "PBEsol": 5.65, "LDA": 5.69, "HSE06": 4.71}, "Hill_bulk_and_shear_moduli_GPa": {"r²SCAN+rVV10": [167, 88]}, "gap_eV": {"r²SCAN+rVV10": 3.14, "r²SCAN": 3.16, "PBEsol": 2.76, "LDA": 2.76, "HSE06": 4.5}, "lattice_constants_A": {"r²SCAN+rVV10": [5.241, 5.034, 5.127], "r²SCAN": [5.278, 5.057, 5.124], "PBEsol": [5.239, 5.034, 5.12], "LDA": [5.175, 4.985, 5.088], "HSE06": [5.282, 5.062, 5.104]}, "what_explains_them_in_r²SCAN+rVV10": {"angles_deg": [90.0, 90.0, 99.2], "volume_per_cation_site_A3": 33.37, "density_g_per_cm3": 7.22, "by_element": {"Ti": {"coordination": 5.9, "bond_A": 2.004, "bader_charge_e": 2.35, "mean_born_charge_e": 5.13, "shift_against_O_pm_per_MV_per_cm": 0.85}, "Hf": {"coordination": 6.7, "bond_A": 2.118, "bader_charge_e": 2.72, "mean_born_charge_e": 5.29, "shift_against_O_pm_per_MV_per_cm": 0.54}, "Zr": {"coordination": 6.7, "bond_A": 2.129, "bader_charge_e": 2.68, "mean_born_charge_e": 5.36, "shift_against_O_pm_per_MV_per_cm": 0.56}, "O": {"coordination": 3.3, "bond_A": 2.093, "bader_charge_e": -1.31, "mean_born_charge_e": -2.64}}, "largest_shear_stress_that_the_held_shape_leaves_GPa": 0.3, "effective_polar_frequency_per_cm": 331, "ions'_part_of_the_permittivity_33": {"linear": 18.5, "between fields of ±1 MV/cm": 18.5}}}}, "changes": {"from": "Hf0.5Zr0.5O2, stress-free", "the polar phase's mean static permittivity": {"r²SCAN+rVV10": 10.1, "PBEsol": 9.7, "LDA": 7.5, "methods_agree_on_the_sign": "yes"}, "the polar phase's e33, in C/m²": {"r²SCAN+rVV10": -1.13, "PBEsol": -0.72, "LDA": -0.27, "methods_agree_on_the_sign": "yes"}, "the polar phase's d33 with its plane clamped, in pm/V": {"r²SCAN+rVV10": -3.78, "PBEsol": -2.43, "LDA": -0.86, "methods_agree_on_the_sign": "yes"}, "the monoclinic phase's mean static permittivity": {"r²SCAN+rVV10": 4.3, "r²SCAN": 4.6, "PBEsol": 4.0, "LDA": 3.7, "HSE06": 5.1, "methods_agree_on_the_sign": "yes"}}, "r²SCAN+rVV10_structure_of_the_polar_phase": {"cell_A": [[10.443, 0.0, 0.0], [0.0, 9.911, 0.0], [0.0, 0.0, 10.006]], "fractional_positions": {"Ti": "0.9808 0.9983 0.9985; 0.7694 0.4915 0.7466; 0.5136 0.7456 0.7454; 0.4730 0.4999 0.4920; 0.5144 0.2608 0.2554; 0.2697 0.4955 0.7463; 0.2674 0.4884 0.2495; 0.2333 0.2580 0.9970", "Hf": "0.9870 0.9906 0.5005; 0.0165 0.7589 0.2464; 0.9867 0.4911 0.5022; 0.0167 0.2584 0.7552; 0.7343 0.7537 0.4993; 0.7348 0.2612 0.5043; 0.5146 0.7596 0.2475; 0.4791 0.4863 0.0071; 0.5174 0.2647 0.7508; 0.2661 0.9957 0.2462; 0.2355 0.7578 0.0022; 0.2374 0.7547 0.4979", "Zr": "0.0144 0.7571 0.7509; 0.9843 0.4888 0.9987; 0.0193 0.2582 0.2517; 0.7626 0.9883 0.7497; 0.7658 0.9947 0.2479; 0.7335 0.7530 0.9953; 0.7635 0.4900 0.2550; 0.7300 0.2608 0.0059; 0.4877 0.9951 0.9928; 0.4872 0.9895 0.5050; 0.2642 0.9914 0.7540; 0.2397 0.2626 0.5031", "O": "0.8619 0.8538 0.8724; 0.8858 0.8529 0.6224; 0.8649 0.8532 0.3731; 0.8921 0.8608 0.1193; 0.9310 0.5858 0.8162; 0.8148 0.5854 0.5735; 0.9335 0.5909 0.3219; 0.8141 0.5880 0.0732; 0.8561 0.3580 0.8704; 0.8914 0.3552 0.6259; 0.8661 0.3551 0.3773; 0.8853 0.3526 0.1250; 0.9362 0.0864 0.8274; 0.8194 0.0898 0.5725; 0.9345 0.0896 0.3229; 0.8220 0.0877 0.0651; 0.6049 0.8745 0.8661; 0.6340 0.8835 0.6229; 0.6148 0.8966 0.3712; 0.6375 0.8922 0.1192; 0.6831 0.6450 0.8068; 0.5587 0.6470 0.5666; 0.6801 0.6602 0.3203; 0.5633 0.6569 0.0713; 0.6086 0.3910 0.8844; 0.6506 0.3900 0.6415; 0.6023 0.3930 0.3886; 0.6283 0.3951 0.1353; 0.6761 0.1488 0.8341; 0.5729 0.1565 0.5779; 0.6824 0.1689 0.3172; 0.5642 0.1593 0.0846; 0.3611 0.8533 0.8739; 0.3901 0.8432 0.6276; 0.3658 0.8612 0.3727; 0.3865 0.8624 0.1224; 0.4343 0.5970 0.8171; 0.3143 0.5836 0.5748; 0.4285 0.5927 0.3292; 0.3157 0.5888 0.0835; 0.3540 0.3631 0.8750; 0.3952 0.3624 0.6200; 0.3598 0.3659 0.3703; 0.3874 0.3491 0.1308; 0.4341 0.0917 0.8164; 0.3197 0.0876 0.5704; 0.4354 0.1068 0.3193; 0.3109 0.1011 0.0615; 0.1099 0.8914 0.8805; 0.1379 0.8918 0.6246; 0.1176 0.8895 0.3741; 0.1389 0.8934 0.1257; 0.1881 0.6443 0.8177; 0.0679 0.6618 0.5656; 0.1880 0.6473 0.3145; 0.0657 0.6591 0.0657; 0.1125 0.3868 0.8828; 0.1432 0.3990 0.6358; 0.1169 0.3952 0.3779; 0.1466 0.3857 0.1282; 0.1877 0.1627 0.8273; 0.0707 0.1593 0.5759; 0.1827 0.1572 0.3250; 0.0658 0.1503 0.0639"}}, "run_times": ["one phase's search with PET-MAD, and its r²SCAN+rVV10 relaxations in our DFT code, 6 runs (96 atoms): 231 to 769 s each on 8 vCPUs (AMD EPYC).", "r²SCAN+rVV10 relaxations and responses to fields and strains, for 2 phases, in our DFT code (96 atoms): 2,441 s on 16 vCPUs (AMD EPYC).", "the phases relaxed again in r²SCAN, in our DFT code, with steps from PET-MAD (96 atoms): 279 s on 8 vCPUs (AMD EPYC).", "r²SCAN relaxations and responses to fields and strains, for 1 phase, in our DFT code (96 atoms): 481 s on 16 vCPUs (AMD EPYC).", "the phases relaxed again in PBEsol, in our DFT code, with steps from PET-MAD (96 atoms): 103 s on 8 vCPUs (AMD EPYC).", "PBEsol relaxations and responses to fields and strains, for 2 phases, in our DFT code (96 atoms): 1,297 s on 16 vCPUs (AMD EPYC).", "the phases relaxed again in LDA, in our DFT code, with steps from PET-MAD (96 atoms): 161 s on 8 vCPUs (AMD EPYC).", "LDA relaxations and responses to fields and strains, for 2 phases, in our DFT code (96 atoms): 1,087 s on 16 vCPUs (AMD EPYC).", "HSE06 relaxations and responses to fields and strains, for 2 phases, in our DFT code (96 atoms): 373 s on one H200."]}